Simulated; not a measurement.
{"formula": "Ba3WN3", "space_group": "P6_3/m", "property": "band gap", "method": {"name": "HSE06, without phonons or spin–orbit coupling, but for the values that name the coupling", "program": "dft", "known_error": "In our tests HSE06 closed several narrow gaps, of up to 0.3 eV, and an optical one of 0.75 eV. A zero can also be false where the real crystal has a lower symmetry."}, "notes": ["The calculation keeps the crystal's symmetry, so it could miss a gap that needs orbitals or charges to order, or atoms to pair."], "caution": "The crystal's structure or ground state is in some doubt; see the notes after the results.", "values": {"band_gap_eV": 0.0, "band_gap_with_spin_orbit_eV": 0.0}, "structure": {"cell": {"a": 8.338, "c": 5.598}, "sites": [["Ba", "6h", 0.356, 0.0947, 0.25], ["W", "2c", "1/3", "2/3", 0.25], ["N", "6h", 0.1229, 0.6882, 0.25]], "relaxed_in": "r²SCAN+rVV10", "starting_structure": "a calculated one from the Materials Project"}, "ground_state": {"method": "r²SCAN+rVV10", "program": "dft", "energy_above_hull_meV_per_atom": 31, "band_gap_eV": 0.0, "band_gap_with_spin_orbit_eV": 0.0, "magnetic_order": "none"}, "notes_on_the_results": {"notes": ["The valence and conduction bands overlap, by at least 0.15 eV.", "When HSE06 is made self-consistent with spin–orbit coupling, any gap is still under 0.05 eV.", "The remaining notes are on the crystal's structure and ground state.", "The ground state's bands, in r²SCAN+rVV10, touch or overlap only slightly, and that functional can close a real gap."]}, "run_times": {"this_property": ["HSE06 single point with band energies (14 atoms, 80 k-points, bands at 8 k-points): 40 s on 16 vCPUs (AMD EPYC).", "HSE06 single point (14 atoms, 80 k-points): 25 s on 16 vCPUs (AMD EPYC).", "HSE06+SOC single point with band energies (14 atoms, 80 k-points, bands at 3 k-points): 2.7 min on 32 vCPUs (AMD EPYC).", "Together these used 1.7 vCPU-hours."]}}